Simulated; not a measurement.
{"formula": "Ac6UO12", "space_group": "R-3", "property": "band gap", "method": {"name": "HSE06, without phonons or spin–orbit coupling, but for the values that name the coupling", "program": "dft", "known_error": "In our three tests on gaps that end in an empty f level, HSE06 without spin–orbit coupling lay 0 to 1.1 eV above the measured optical gap."}, "notes": ["HSE06's band edges were sought on its k-mesh, at points where the ground state's bands lie at or near their edges, and where its own levels pointed to a narrower gap. So a place that symmetry doesn't fix is usually taken from those bands, and is only rough.", "The change that spin–orbit coupling makes to the gap is from HSE06 made self-consistent with it.", "Coordinates of k are in the reciprocal axes of the conventional cell."], "values": {"band_gap_eV": 3.6, "gap_type": "indirect, but nearly direct", "valence_top_at": "near k = (0.27, 0.42, 0.34)", "conduction_bottom_at": "zone-boundary point k = (0, 1, 0.5)", "least_direct_gap_eV": 3.61, "least_direct_gap_at": "near k = (0.27, 0.42, 0.34)", "band_gap_with_spin_orbit_eV": 3.38, "least_direct_gap_with_spin_orbit_eV": 3.4}, "structure": {"cell": {"a": 10.814, "c": 10.315}, "sites": [["Ac", "18f", 0.0455, 0.2533, 0.6486], ["U", "3a", 0, 0, 0], ["O", "18f", 0.0376, 0.2269, 0.4041], ["O", "18f", 0.0403, 0.1842, 0.8957]], "relaxed_in": "r²SCAN", "starting_structure": "a calculated one from the Alexandria database"}, "ground_state": {"method": "r²SCAN", "program": "dft", "energy_above_hull_meV_per_atom": 0, "band_gap_eV": 2.07, "band_gap_with_spin_orbit_eV": 1.89, "magnetic_order": "none"}, "run_times": {"this_property": ["HSE06 single point with band energies, 2 runs (19 atoms, 3×3×3 k-mesh): 6.9 min (bands at 3 k-points) and 11 min (bands at 5 k-points) on 32 vCPUs (Intel Xeon).", "HSE06+SOC single point with band energies (19 atoms, 3×3×3 k-mesh, bands at 3 k-points): 71 min on 32 vCPUs (Intel Xeon).", "Together these used 47 vCPU-hours."]}}